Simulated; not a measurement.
{"formula": "Sr2CrPaS6", "space_group": "P2_1/c", "property": "phonon spectrum", "method": {"name": "harmonic phonons by finite displacements in r²SCAN", "program": "The DFT code for the forces and phonopy 4.13 for the interpolation, with our own scripts for the force constants and sums", "known_error": "In our tests of r²SCAN on magnetic insulators, mostly with a U, the highest optical frequency at Γ, without any longitudinal shift, was typically 1% from the measured one and at worst 35% (17 crystals), and the entropy, which lacks the spins' part, up to 22% too low (4)."}, "notes": ["The force constants are from frozen waves at 8 distinct wavevectors, on a superlattice that is at least 13 Å across.", "The LO–TO splitting is from Born charges and ε∞ found by perturbation theory with PBEsol+U, on the crystal as relaxed in PBEsol+U, with a U of 2.8 eV on Cr, so the longitudinal modes and the highest frequency are less sure than the rest.", "The sums over the modes are given whether or not the crystal survives to each temperature, and leave out anharmonicity, thermal expansion and the spins' part.", "An instability between the calculated wavevectors could be missed, as could a weak one to a uniform strain.", "The Debye temperature is that of a Debye spectrum with the same mean frequency, and can lie far from the usual one, which rests on the sound waves.", "The dispersion's lines are in the reciprocal axes of the conventional cell, and run from Γ up to the wave that doubles the primitive cell. A point with * is interpolated, which is least sure for the lowest branches, and can make a real mode imaginary. At ζ = 0 the longitudinal modes have their shift for that direction.", "Wavevectors q are in the reciprocal axes of the conventional cell.", "The vibrations are calculated without spin–orbit coupling, which can shift them with such heavy atoms.", "The remaining notes are on the crystal's structure and ground state.", "Few compounds of Pa have been made, so a missing competing phase is likelier than usual.", "r²SCAN can choose the wrong magnetic order, or give one to a crystal that really has none."], "caution": "The crystal's structure or ground state is in some doubt; see the notes after the results.", "values": {"has_imaginary_modes": false, "highest_frequency_cm-1": 394, "optical_frequencies_at_gamma_cm-1": [56, 72, 78, 81, 84, 90, 93, 93, 98, 99, 100, 104, 104, 110, 116, 123, 129, 130, 146, 148, 151, 153, 160, 164, 164, 167, 173, 174, 178, 179, 185, 189, 197, 203, 207, 219, 223, 225, 230, 230, 232, 239, 243, 245, 260, 296, 297, 301, 301, 301, 302, 308, 317, 317, 373, 377, 394], "frequencies_at_zone_boundary_cm-1": {"q = (0, 0, 1/2)": [39, 39, 46, 46, 78, 78, 82, 82, 87, 87, 95, 95, 101, 101, 103, 103, 116, 116, 128, 128, 141, 141, 150, 150, 156, 156, 164, 164, 175, 175, 179, 179, 181, 181, 194, 194, 209, 209, 219, 219, 225, 225, 231, 231, 242, 242, 249, 249, 296, 296, 301, 301, 301, 301, 313, 313, 381, 381, 389, 389], "q = (1/2, 0, 0)": [44, 59, 61, 62, 70, 73, 76, 77, 77, 83, 85, 94, 110, 115, 118, 118, 123, 126, 132, 137, 141, 143, 144, 151, 152, 154, 156, 162, 170, 170, 174, 174, 175, 187, 199, 206, 206, 209, 212, 212, 222, 224, 228, 231, 233, 235, 253, 254, 298, 298, 303, 306, 308, 310, 314, 316, 381, 384, 389, 389], "q = (1/2, 1/2, 1/2)": [49, 49, 61, 61, 72, 72, 79, 79, 80, 80, 88, 88, 91, 91, 95, 95, 111, 111, 144, 144, 147, 147, 148, 148, 155, 155, 165, 165, 170, 170, 176, 176, 186, 186, 196, 196, 201, 201, 212, 212, 233, 233, 238, 238, 246, 246, 258, 258, 298, 298, 301, 301, 306, 306, 317, 317, 361, 361, 383, 383], "q = (1/2, 0, 1/2)": [54, 54, 58, 58, 68, 68, 73, 73, 82, 82, 96, 96, 99, 99, 115, 115, 118, 118, 137, 137, 142, 142, 150, 150, 154, 154, 163, 163, 167, 167, 177, 177, 181, 181, 203, 203, 207, 207, 212, 212, 222, 222, 226, 226, 248, 248, 254, 254, 298, 298, 304, 304, 308, 308, 317, 317, 373, 373, 388, 388], "q = (0, 1/2, 1/2)": [56, 56, 63, 63, 66, 66, 78, 78, 81, 81, 100, 100, 109, 109, 118, 118, 125, 125, 131, 131, 135, 135, 147, 147, 154, 154, 159, 159, 170, 170, 171, 171, 185, 185, 200, 200, 207, 207, 213, 213, 227, 227, 230, 230, 238, 238, 250, 250, 299, 299, 307, 307, 308, 308, 314, 314, 384, 384, 390, 390], "q = (1/2, 1/2, 0)": [57, 57, 62, 62, 69, 69, 72, 72, 78, 78, 81, 81, 101, 101, 108, 108, 124, 124, 140, 140, 141, 141, 145, 145, 159, 159, 165, 165, 169, 169, 177, 177, 186, 186, 198, 198, 201, 201, 214, 214, 220, 220, 238, 238, 247, 247, 255, 255, 298, 298, 301, 301, 309, 309, 312, 312, 377, 377, 382, 382], "q = (0, 1/2, 0)": [58, 58, 61, 61, 73, 73, 76, 76, 85, 85, 90, 90, 94, 94, 116, 116, 120, 120, 133, 133, 138, 138, 149, 149, 154, 154, 162, 162, 167, 167, 174, 174, 185, 185, 200, 200, 205, 205, 214, 214, 223, 223, 237, 237, 243, 243, 252, 252, 299, 299, 306, 306, 307, 307, 317, 317, 375, 375, 388, 388]}, "dispersion_cm-1": {"(ζ, 0, 0)": {"ζ = 0": [0, 0, 0, 56, 72, 78, 81, 84, 90, 93, 93, 98, 99, 100, 104, 107, 110, 116, 123, 129, 130, 146, 148, 153, 154, 160, 164, 164, 171, 173, 174, 178, 183, 189, 193, 197, 203, 208, 219, 223, 225, 230, 230, 232, 240, 245, 249, 260, 296, 297, 301, 301, 301, 308, 311, 317, 364, 373, 377, 394], "ζ = 1/4*": [38, 42, 58, 64, 67, 72, 77, 81, 85, 88, 91, 96, 96, 104, 105, 109, 114, 121, 129, 131, 137, 146, 149, 155, 156, 158, 162, 163, 167, 169, 174, 178, 185, 186, 194, 199, 206, 209, 215, 216, 225, 226, 227, 229, 237, 247, 251, 254, 297, 297, 301, 302, 307, 309, 312, 317, 372, 378, 383, 393], "ζ = 1/2": [44, 59, 61, 62, 70, 73, 76, 77, 77, 83, 85, 94, 110, 115, 118, 118, 123, 126, 132, 137, 141, 143, 144, 151, 152, 154, 156, 162, 170, 170, 174, 174, 175, 187, 199, 206, 206, 209, 212, 212, 222, 224, 228, 231, 233, 235, 253, 254, 298, 298, 303, 306, 308, 310, 314, 316, 381, 384, 389, 389]}, "(0, ζ, 0)": {"ζ = 0": [0, 0, 0, 56, 72, 79, 81, 84, 90, 93, 93, 98, 99, 100, 104, 104, 110, 117, 123, 129, 130, 146, 150, 151, 153, 160, 164, 164, 167, 173, 174, 179, 180, 185, 189, 197, 207, 216, 219, 223, 225, 230, 232, 236, 239, 243, 245, 261, 296, 300, 301, 301, 302, 308, 317, 317, 360, 373, 377, 394], "ζ = 1/4*": [33, 34, 56, 63, 72, 75, 77, 81, 87, 88, 91, 96, 97, 101, 104, 110, 110, 116, 125, 133, 136, 144, 147, 149, 158, 160, 162, 164, 167, 171, 173, 179, 182, 182, 193, 200, 208, 209, 216, 218, 224, 225, 236, 238, 242, 243, 246, 258, 298, 299, 303, 304, 304, 309, 317, 317, 366, 376, 380, 394], "ζ = 1/2": [58, 58, 61, 61, 73, 73, 76, 76, 85, 85, 90, 90, 94, 94, 116, 116, 120, 120, 133, 133, 138, 138, 149, 149, 154, 154, 162, 162, 167, 167, 174, 174, 185, 185, 200, 200, 205, 205, 214, 214, 223, 223, 237, 237, 243, 243, 252, 252, 299, 299, 306, 306, 307, 307, 317, 317, 375, 375, 388, 388]}, "(0, 0, ζ)": {"ζ = 0": [0, 0, 0, 56, 72, 78, 81, 84, 90, 93, 93, 98, 100, 102, 104, 105, 110, 116, 123, 129, 130, 146, 148, 151, 153, 163, 164, 164, 173, 174, 174, 178, 184, 189, 189, 197, 203, 208, 219, 223, 225, 230, 230, 233, 242, 244, 245, 260, 296, 297, 301, 301, 301, 302, 308, 317, 373, 374, 377, 394], "ζ = 1/4*": [21, 24, 46, 52, 64, 78, 83, 83, 86, 93, 97, 98, 100, 102, 103, 106, 110, 117, 126, 128, 133, 147, 150, 150, 151, 157, 163, 167, 173, 175, 177, 178, 183, 187, 191, 197, 204, 209, 219, 221, 223, 228, 231, 232, 242, 244, 244, 256, 296, 297, 301, 301, 301, 302, 310, 316, 377, 377, 382, 393], "ζ = 1/2": [39, 39, 46, 46, 78, 78, 82, 82, 87, 87, 95, 95, 101, 101, 103, 103, 116, 116, 128, 128, 141, 141, 150, 150, 156, 156, 164, 164, 175, 175, 179, 179, 181, 181, 194, 194, 209, 209, 219, 219, 225, 225, 231, 231, 242, 242, 249, 249, 296, 296, 301, 301, 301, 301, 313, 313, 381, 381, 389, 389]}}, "density_of_states": {"bin_width_cm-1": 20, "percent_of_modes": [0, 1, 4, 9, 8, 7, 5, 10, 10, 5, 8, 7, 6, 0, 3, 10, 0, 0, 3, 4]}, "mean_frequency_cm-1": 186, "mean_frequency_by_element_cm-1": {"Sr": 102, "Cr": 214, "Pa": 122, "S": 220}, "debye_temperature_of_the_mean_frequency_K": 357, "widest_gap_cm-1": 38, "branch_groups": [{"branches": 48, "range_cm-1": [0, 261], "kinetic_energy_percent": {"S": 52, "Sr": 25, "Pa": 12, "Cr": 11}}, {"branches": 8, "range_cm-1": [296, 318], "kinetic_energy_percent": {"S": 91}}, {"branches": 4, "range_cm-1": [356, 394], "kinetic_energy_percent": {"S": 93}}], "zero_point_energy_meV_per_atom": 34.6, "vibrational_free_energy_meV_per_atom": {"50 K": 34, "100 K": 31, "200 K": 13, "298 K": -16, "600 K": -145, "1000 K": -375}, "vibrational_entropy_J_per_K_mol_atoms": {"50 K": 3.3, "100 K": 10.6, "200 K": 23.2, "298 K": 32.0, "600 K": 48.7, "1000 K": 61.3}, "isochoric_heat_capacity_J_per_K_mol_atoms": {"50 K": 6.6, "100 K": 14.6, "200 K": 21.1, "298 K": 23.0, "600 K": 24.4, "1000 K": 24.8}, "isochoric_specific_heat_at_298_K_J_per_g_K": 0.354, "mean_on_site_force_constant_N_per_m": {"Sr": 64, "Cr": 152, "Pa": 273, "S": 106}, "rms_displacement_along_one_axis_at_298_K_Å": {"Sr": 0.111, "Cr": 0.077, "Pa": 0.071, "S": 0.1}, "rms_displacement_along_one_axis_at_0_K_Å": {"Sr": 0.047, "Cr": 0.042, "Pa": 0.028, "S": 0.054}, "rms_displacement_by_axis_at_298_K_Å": {"Sr": {"a": 0.114, "b": 0.105, "c": 0.113}, "Cr": {"a": 0.079, "b": 0.077, "c": 0.077}, "Pa": {"a": 0.073, "b": 0.07, "c": 0.072}, "S": {"a": 0.101, "b": 0.099, "c": 0.1}}}, "structure": {"cell": {"a": 6.774, "b": 7.073, "c": 11.797, "beta": 124.25}, "sites": [["Sr", "4e", 0.2254, 0.0706, 0.7468], ["Cr", "2a", 0, 0, 0], ["Pa", "2d", 0.5, 0, 0.5], ["S", "4e", 0.1431, 0.211, 0.4549], ["S", "4e", 0.2466, 0.692, 0.455], ["S", "4e", 0.327, 0.0162, 0.239]], "relaxed_in": "r²SCAN", "starting_structure": "a calculated one from the Alexandria database"}, "ground_state": {"method": "r²SCAN", "program": "dft", "energy_above_hull_meV_per_atom": 0, "magnetic_order": "antiferromagnetic"}, "notes_on_the_results": {"notes": ["The optical frequencies at Γ are without the shift of the longitudinal modes, which takes none above the highest.", "The zone's boundary is listed only where a wave doubles the cell. The softest mode there has 38% of its kinetic energy on Pa, 29% on Sr and 27% on S, and moves the atoms mostly along a.", "The forces are those of its calculated antiferromagnetic order at 0 K.", "The remaining notes are on the crystal's structure and ground state.", "Without a U, the gap in r²SCAN of a compound with moments on an open d shell can be several times too narrow."]}, "run_times": {"this_property": ["r²SCAN single point, 145 runs (spin-polarised): from 51 s (20 atoms, 64 k-points) to 14 min (40 atoms, 32 k-points) on 16 vCPUs, summing to 9.8 h.", "PBEsol+U single point (20 atoms, 24 k-points, spin-polarised): 65 s on 4 vCPUs (Intel Xeon).", "PBEsol+U single point (20 atoms, 96 k-points, spin-polarised): 72 s on 16 vCPUs (Intel Xeon).", "PBEsol+U relaxation (20 atoms, 24 k-points, spin-polarised, 6 steps): 66 s on 16 vCPUs (Intel Xeon).", "PBEsol+U single point with band energies, 2 runs (20 atoms, 96 k-points, spin-polarised): 61 s (bands at 60 k-points) and 88 s (bands at 106 k-points) on 16 vCPUs.", "PBEsol+U DFPT permittivity and Born charges with their ground state (20 atoms, 36 k-points, 384-point k-mesh for the field's response in a reduced basis, spin-polarised): 4.9 min on 32 vCPUs (AMD EPYC).", "phonopy, phonon spectrum and thermal properties from given force constants (20 atoms): 9 s on 4 vCPUs (Intel Xeon).", "phonopy, phonon density of states from given force constants (20 atoms): 2 s on 4 vCPUs (Intel Xeon).", "phonopy, phonon dispersion from given force constants (20 atoms): 2 s on 4 vCPUs (Intel Xeon).", "Together these used 161 vCPU-hours."]}}